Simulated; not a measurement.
{"formula": "UV2Al20", "space_group": "Fd-3m", "property": "magnetic ground state among collinear orders", "method": {"name": "r²SCAN", "program": "dft", "known_error": "On compounds of Ce, Yb and the actinides in our tests, it told rightly whether a magnet has a net moment or is an antiferromagnet in 29 of 41, and gave moments to 30 of 43 that have no magnetic order."}, "notes": ["The moments are spins alone, and a site's is that within a sphere whose radius is about 0.4 of its atom's shortest bond.", "The values with spin–orbit coupling rest on a further run, with no atom moved and the spins started along c. All the others leave it out.", "A partly filled 5f shell has several states in r²SCAN, and a calculation can end in one that is up to 0.1 eV per atom above the lowest, with another gap and another ranking of the magnetic orders. In our tests, r²SCAN's volumes for metals with moments on uranium ran from 4% too small to 7% too large.", "The moments on uranium are the spins alone, without the orbital moment, which opposes the spin and is usually as large or larger. The real moments on uranium, and their order, may be quite different, and in many such metals they vanish.", "The fillings of the 5f orbitals in these states weren't compared, so some of the difference between them may not be a coupling of the spins.", "DFT can miss strong correlation in the 5f bands of uranium, so the real states at the Fermi level may be quite different.", "r²SCAN can give a metal moments that are too large, or that the real one lacks, and can choose the wrong order."], "caution": "Some of these results are doubtful; see the notes after them.", "values": {"magnetic_order": "antiferromagnetic", "kind_of_order_is_decided_in_this_method": true, "net_moment_μB_per_formula_unit": 0.0, "site_moments_μB": {"U": [2.24, -2.24]}, "with_spin_orbit": {"sizes_of_spin_moments_μB": {"U": 2.02}}, "without_it_on_the_same_k_points": {"sizes_of_spin_moments_μB": {"U": 2.25}}, "list_of_orders": [{"order": "spins opposed in half of the U–U pairs at 6.22 Å", "energy_meV_per_magnetic_atom": -64}, {"order": "the ground state's order (spins opposed in all of the U–U pairs at 6.22 Å)", "energy_meV_per_magnetic_atom": -63}, {"order": "spins opposed in 1/4 of the U–U pairs at 6.22 Å", "energy_meV_per_magnetic_atom": -39}, {"order": "spins opposed in 3/4 of the U–U pairs at 6.22 Å", "energy_meV_per_magnetic_atom": -36}, {"order": "parallel spins", "energy_meV_per_magnetic_atom": 0}]}, "structure": {"origin_choice": 2, "cell": {"a": 14.365}, "sites": [["U", "8a", 0.125, 0.125, 0.125], ["V", "16d", 0.5, 0.5, 0.5], ["Al", "16c", 0, 0, 0], ["Al", "48f", 0.4877, 0.125, 0.125], ["Al", "96g", 0.0593, 0.0593, 0.3249]], "relaxed_in": "r²SCAN", "starting_structure": "a calculated one from the Materials Project"}, "measured": ["Measurements find no magnetic order, by magnetic susceptibility, on a single crystal (Wang et al., arXiv:1008.2235, 2010)."], "ground_state": {"method": "r²SCAN", "program": "dft", "energy_above_hull_meV_per_atom": 0}, "notes_on_the_results": {"notes": ["By their coarse meshes of k-points, the list's energies can be several meV off.", "Spins are opposed in all of the U–U pairs at 6.22 Å. The spins form alternating (100) layers, 3.6 Å apart. With its spins parallel, the net moment is 2.32 μB per formula unit, which counts the spin outside the spheres too.", "This is the lowest state found from six collinear starts. The list's distances and energies, per U, are from rougher runs with fewer k-points, on the structure relaxed from parallel spins. With the two compared states relaxed and with the full k-points, this state lies 72 meV per U below parallel spins. The order that is lowest in the list was relaxed too, and ended clearly higher. The list leaves out the state without moments, which lies at +403."]}}